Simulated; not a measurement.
{"material": "amorphous Fe₈₃B₁₂P₅", "nominal_atomic_percent": {"B": 12.0, "Fe": 83.0, "P": 5.0}, "how_its_cells_were_made": "The learned potential PET-OMat-S 1.0 cooled 4 melts of about 100 atoms (starting temperature 2300 to 2700 K) at 64 to 73 K/ps, with its pressure corrected to DFT's, to 45% of their starting temperature, and then to 300 K in a few ps. VASP, in r²SCAN at one k-point, with collinear spin from a ferromagnetic start, then relaxed each glass's atoms and volume at 0 K. So fast a quench leaves more disorder than a real glass has, and the composition may really crystallise or unmix.", "cell": "Number 4 of 4. One cell's values scatter about the glass's.", "atoms_in_the_cell": {"B": 11, "Fe": 81, "P": 5}, "structure": {"method": "A learned potential's quench, relaxed in r²SCAN by VASP.", "cubic_cell_side_angstrom": 10.291, "positions_angstrom": {"B": [[5.99, 6.33, 9.32], [2.56, 3.43, 0.02], [5.44, 6.75, 5.61], [5.71, 1.52, 3.97], [5.29, 1.28, 7.48], [3.19, 9.77, 6.63], [3.64, 3.85, 4.78], [9.2, 6.11, 6.87], [2.71, 5.1, 0.87], [8.93, 2.02, 6.5], [2.26, 2.72, 8.71]], "Fe": [[1.19, 1.13, 3.43], [8.75, 8.36, 4.22], [2.03, 2.35, 5.36], [7.58, 6.42, 5.68], [9.1, 8.51, 6.71], [6.45, 1.24, 9.33], [3.57, 1.97, 3.35], [8.52, 6.45, 2.68], [7.83, 9.54, 8.93], [5.98, 6.16, 3.6], [2.64, 9.17, 0.05], [0.07, 8.81, 9.4], [9.95, 6.18, 0.12], [1.64, 3.46, 1.93], [1.56, 4.29, 4.17], [9.63, 0.52, 7.8], [4.71, 9.82, 8.26], [1.72, 8.06, 5.81], [6.38, 7.99, 7.53], [0.49, 6.96, 7.91], [8.75, 8.44, 0.94], [7.2, 0.09, 4.12], [6.16, 3.97, 9.93], [7.93, 2.39, 0.74], [5.78, 3.24, 7.63], [1.59, 4.69, 8.95], [9.83, 2.87, 4.56], [4.58, 2.3, 5.64], [1.16, 0.15, 6.29], [3.51, 5.87, 5.41], [2.87, 1.48, 1.01], [9.23, 0.64, 10.23], [2.81, 9.67, 2.37], [5.67, 4.63, 5.59], [7.12, 2.36, 5.44], [9.87, 5.99, 4.66], [9.4, 4.25, 2.13], [7.47, 6.22, 0.5], [1.48, 0.74, 9.09], [2.76, 6.38, 7.62], [4.77, 10.26, 0.35], [2.91, 10.12, 4.67], [0.93, 5.82, 2.14], [0.81, 8.63, 3.51], [8.26, 2.65, 8.42], [3.99, 4.92, 9.36], [4.16, 8.07, 6.54], [3.23, 3.91, 7.03], [8.4, 7.22, 8.72], [6.78, 4.38, 1.9], [4.25, 7.59, 9.18], [9.16, 0.04, 2.74], [5.5, 3.47, 3.6], [8.62, 4.12, 6.31], [7.79, 4.49, 4.11], [4.22, 3.66, 1.27], [4.97, 6.11, 1.02], [9.34, 0.41, 5.21], [3.13, 1.35, 7.35], [0.33, 2.74, 9.96], [5.09, 5.86, 7.49], [6.45, 8.41, 5.05], [2.15, 8.82, 8.09], [0.59, 2.64, 7.31], [3.64, 5.08, 3.06], [7.17, 0.05, 1.31], [2.85, 7.15, 1.87], [7.75, 2.22, 3.09], [9.67, 4.79, 8.37], [0.93, 5.02, 6.42], [5.64, 1.89, 1.64], [4.12, 7.87, 3.98], [6.31, 8.28, 10.22], [5.11, 0.03, 5.69], [0.78, 0.02, 1.21], [2.01, 6.81, 9.94], [6.76, 8.25, 2.55], [5.07, 10.07, 3.07], [7.3, 5.21, 8.05], [7.26, 0.41, 6.89], [4.24, 2.23, 9.38]], "P": [[4.65, 8.36, 1.55], [1.9, 6.6, 4.05], [9.97, 2.04, 1.88], [8.51, 4.32, 10.17], [0.82, 8.04, 1.2]]}}, "density": {"method": "The volume that VASP's r²SCAN gave after the learned potential's quench.", "known_error": "Against 31 measured amorphous metals it was 3% high on average, and its root-mean-square error in a change was 9%.", "g_per_cm3": 7.31}}